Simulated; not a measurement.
{"step": "BHF* → BF* + H*", "face": "Pt(111)", "about": "Part of a network of reactions for the thermal atomic layer deposition of Pt on itself. The slab was cut from the crystal at rev-vdW-DF2's lattice (a = 3.954 Å), and is 6.8 Å thick, with its lowest 50% of atoms held. In rev-vdW-DF2's tests of this slab with Cl, CO and an adatom, a finer k-mesh than the energies' moved an energy of adsorption by up to 0.02 eV (1.5%), a wider cell (where the site was the same) by 0.03 eV (1.7%), and more held layers by 0.04 eV (2.7%), where the percentages are of those energies' mean size.", "method": "Plane-wave PAW DFT in our DFT code. rev-vdW-DF2 made the structures and vibrations, from starts that learned potentials proposed, and r²SCAN+rVV10, optB88-vdW and RPBE are single points on those structures. optB88-vdW is close kin to rev-vdW-DF2, so their agreement shows little, and RPBE has no dispersion, so it binds large fragments too weakly. A star marks what is adsorbed. Each fragment is alone in its cell on a clean face, where a film that grows is crowded and rough. Energies are electronic, with no zero-point energy unless they say so. The slab is Pt76, with its lowest 38 atoms held, in a cell of 1.29 nm² by 22.5 Å, with a dipole correction. Its k-mesh is 2×2 shifted for structures and 3×3 shifted for energies, which are extrapolated from a Gaussian smearing of 0.2 eV. Each energy had a search for lower electronic states. rev-vdW-DF2's also tested for a magnet, and the other methods have spin only where it found one. Wavenumbers are with the slab held still, so by the reduced mass the stretch of a bond to one of its atoms is too low, by up to about half where that atom is much the lighter. Reactants and products are each at their lowest found, and apart, from runs that aren't among those timed here. Atoms count as bonded within 1.22 times the sum of their covalent radii plus 0.1 Å, and hollows of different stacking aren't told apart.", "search": "The learned potential PET-MAD began 18 scans and 40 guesses with the bonds half made, and refined the lowest, which it also tried at 24 other places. Another learned potential climbed from 32 copies of the lowest tops. DFT tried 2 of the lowest paths, and a lower one may exist. Moves between sites and conformers are taken to be faster than the step. One calculator jumped between all these structures, which is the likely cause of any warning on its trajectory's energy.", "known_errors": ["Against 15 barriers of small molecules on Ru, Rh, Ir and NiAl, derived from measurements (three are those of functionals that match molecular beams, one of them RPBE), the mean absolute error was 0.41 eV (46% of the mean size) in rev-vdW-DF2, 0.50 (55%) in r²SCAN+rVV10, 0.35 (39%) in optB88-vdW and 0.16 (18%) in RPBE. On average rev-vdW-DF2 put the 7 from the gas 0.56 eV (77%) too low, the 5 splittings on the surface 0.29 eV (31%) too low and the 3 recombinations 0.28 eV (22%) too high. In rev-vdW-DF2, 29 differences between them of over 0.2 eV (0.87 on average) were 58% off, and 86% had the right sign. So rev-vdW-DF2 missed our pass mark (0.2 eV and 25%, with differences under 50% off and 85% right in sign). RPBE met it. Trends between faces are barely tested. No measured case had a halogen, a precursor or a large ligand, or was on Mo or a silicide.", "A random 162 steps were searched again on PET-MAD alone, about three times as hard and from another seed. In rev-vdW-DF2 its top was over 0.1 eV lower (about 14% of a typical barrier) in 24, and that much higher in 11. Only 10 of the lower ones were converged saddles that lead to the products, and those were at most 0.5 eV lower.", "As a test of the program alone, VASP made r²SCAN+rVV10 single points on the same structures for 1099 steps of smaller fragments without spin. Its barriers differed from our DFT code's by a mean 0.004 eV (0.6% of their mean size), and by at most 0.03."], "outcome": "The top is a saddle that was converged on DFT's forces, with a negative curvature along its mode. DFT relaxations from its two sides gave the structures before and after it. Those could stop at 0.05 eV/Å, so either may be a shelf and no true minimum. The saddle's mode hardly changes the reacting B–H distance, so it's mainly another motion, such as a turn, a slide or an approach to the slab.", "top_above_the_reactants_eV": {"rev-vdW-DF2": 0.05, "r²SCAN+rVV10": 0.05, "optB88-vdW": 0.07, "RPBE": 0.09, "range": "0.04 eV, of values near zero (0.02 eV without RPBE)"}, "reaction_energy_eV": {"rev-vdW-DF2": -1.42, "r²SCAN+rVV10": -1.62, "optB88-vdW": -1.24, "RPBE": -1.3, "range": "0.38 eV, 27% of their mean size (0.38 eV without RPBE)", "signs": "agree"}, "rates": {"about": "By transition-state theory, at kT/h over the highest in free energy of the top and the two sides, with no tunnelling, diffusion or count of equivalent paths. Where two fragments meet, a constant is per site, and is to be multiplied by both coverages. The adsorbate's atoms vibrate harmonically on a rigid slab, with imaginary modes and those under 50 cm⁻¹ raised to that, which understates the entropy of what is loosely bound.", "°C": [200, 300, 400], "forward": {"rev-vdW-DF2_zero_point_change_to_the_top_eV": -0.02, "rev-vdW-DF2_prefactor_over_the_top_at_300_°C_per_s": "1.3e+12", "log10_rate_constant_per_s": {"rev-vdW-DF2": [11.7, 11.8, 11.9], "r²SCAN+rVV10": [11.8, 11.8, 11.9], "optB88-vdW": [11.5, 11.6, 11.7], "RPBE": [11.3, 11.5, 11.6], "range": [0.5, 0.3, 0.3], "range_without_RPBE": [0.3, 0.2, 0.2]}}, "backward": {"rev-vdW-DF2_zero_point_change_to_the_top_eV": 0.08, "rev-vdW-DF2_prefactor_over_the_top_at_300_°C_per_s": "2.0e+13", "log10_rate_constant_per_s": {"rev-vdW-DF2": [-3.2, -0.3, 1.7], "r²SCAN+rVV10": [-5.3, -2.0, 0.3], "optB88-vdW": [-1.5, 1.1, 2.9], "RPBE": [-2.3, 0.4, 2.4], "range": [3.8, 3.1, 2.6], "range_without_RPBE": [3.8, 3.1, 2.6]}}}, "in_rev-vdW-DF2": {"apart": {"BHF*": "B to 1 Pt", "BF*": "B to 3 Pt", "H*": "H to 3 Pt"}, "along_the_path": {"before": {"eV_against_the_top_on_the_structures_mesh": -0.05, "parting_B1–H2_Å": 1.21, "bonded": "B to 1 Pt"}, "top": {"eV_against_the_top_on_the_structures_mesh": 0.0, "parting_B1–H2_Å": 1.21, "bonded": "B to 1 Pt"}, "after": {"eV_against_the_top_on_the_structures_mesh": -1.32, "parting_B1–H2_Å": 2.42, "bonded": "B to 3 Pt; H to 1 Pt"}}, "at_the_top": {"bonds_to_the_slab_Å": {"B1–Pt(s)": [2.04]}, "own_bonds_Å": {"B1–H2": 1.21, "B1–F3": 1.33}, "bader_charge_e": 0.29, "bader_charges_e": {"B1": 1.66, "H2": -0.54, "F3": -0.82}, "work_function_eV": {"clean": 5.95, "with_it": 5.97}, "d_band_centre_of_the_bonded_atoms_when_clean_eV": -2.18, "largest_move_of_a_slab_atom_Å": 0.17, "wavenumbers_cm-1": "67i 57 94 234 499 636 993 1182 2450", "structure_Å": "B1 0.00 0.00 2.01; H2 0.66 0.87 2.54; F3 -0.39 -1.03 2.76; Pt(s) -0.79 0.34 0.16"}}, "run_times": ["a search for a fragment's poses with the learned potential PET-MAD (79 atoms): 254 s on 16 vCPUs (Intel Xeon).", "a search for a step's saddles with the learned potential PET-MAD (79 atoms): 1,229 s on 16 vCPUs (Intel Xeon).", "rev-vdW-DF2 search for a saddle and its ends in our DFT code, with the learned potential PET-MAD choosing the steps, 2 runs (79 atoms): 972 to 1,113 s each on 16 vCPUs (AMD EPYC, Intel Xeon).", "rev-vdW-DF2 relaxation of a slab in our DFT code (76 atoms): 85 s on 16 vCPUs (Intel Xeon).", "rev-vdW-DF2 single point on a slab in our DFT code, with a search for lower electronic states, 3 runs (76 to 79 atoms): 46 to 482 s each on 16 vCPUs (AMD EPYC, Intel Xeon).", "r²SCAN+rVV10 single point on a slab in our DFT code, with a search for lower electronic states, 2 runs (76 to 79 atoms): 208 to 244 s each on 16 vCPUs (AMD EPYC).", "optB88-vdW single point on a slab in our DFT code, with a search for lower electronic states, 2 runs (76 to 79 atoms): 71 to 94 s each on 16 vCPUs (AMD EPYC).", "RPBE single point on a slab in our DFT code, with a search for lower electronic states, 2 runs (76 to 79 atoms): 63 to 78 s each on 16 vCPUs (AMD EPYC).", "searches for saddles and their ends with a learned potential, and not DFT (79 atoms): 15 s on one shared H100.", "rev-vdW-DF2 force constants of an adsorbate by finite differences in our DFT code (79 atoms): 474 s on 16 vCPUs (AMD EPYC)."]}